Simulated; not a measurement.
{"property": "energy of a planar fault", "host": "BN", "host_structure": "zinc-blende", "fault": "intrinsic stacking fault on (1 1 1)", "condition": "2×10²⁰ free electrons per cm³", "series": ["The intrinsic stacking fault on (1 1 1) in zinc-blende BN, by free carriers"], "definition": "The energy is the excess over the perfect crystal, for each unit of the fault's area. The carriers have a uniform background of opposite charge in place of dopants, in the neutral crystal's lattice. The smearing weakens their binding, and a deep level can draw only on the carriers of this short cell.", "method": "r²SCAN, with plane waves and PAW, in a periodic cell of 46 atoms with no vacuum, and one fault in its 48 Å. The stacking defines the structure, so none was searched for. The atoms and the cell relaxed along the normal, keeping the threefold symmetry. The plane waves faded out smoothly about a cutoff of 510 eV, with Gaussian smearing of 0.1 eV, and energies are taken to zero width. It was relaxed on 20×20×1 k-points, and its energy is on 40×40×2. The DFT code's search for lower electronic states ran on each final structure, and included magnetic ones. HSE06, PBEsol and LDA repeated it as single points on r²SCAN's structures, at 480, 480 and 480 eV. The structures were scaled by 0.999 for PBEsol and 0.992 for LDA, which brings the pure host to that functional's own volume. HSE06 took the coarser mesh, and its energies add r²SCAN's change from that to the finer one. There is no spin–orbit coupling, and no vibration or temperature. Neighbours are listed out to 1.91 Å, or to 1.22 times the nearest one's distance if that is more.", "known_errors": "Against measured intrinsic, I2 and single Shockley faults in 20 semiconductors, the median error was 10% (6 mJ/m²) in r²SCAN, 11% in HSE06, 18% in PBEsol and 29% in LDA. r²SCAN missed by a factor of 1.7 to 4.6 in ZnO, where it was low, and in GaN, InN, BeO, ZnS and ZnSe, where it was high. Other stackings' energies weren't checked. Cells half as long again moved 14 faults' energies by 1.2 mJ/m² (0.5%) on average, and at most by 9 (2.5%). The effect of strain or of carriers hasn't been checked against measurements.", "fault_energy_mJ_per_m2": {"r2SCAN": 217, "HSE06": 218, "PBEsol": 187, "LDA": 200}, "agreement": "The methods agree on the sign. They span 31, or 15% of their mean size.", "at_the_fault_r2SCAN": {"energy_for_each_cell_of_the_plane_meV": 76.3, "area_of_that_cell_ang2": 5.64, "on_the_coarser_mesh_mJ_per_m2": 218, "expansion_along_the_normal_ang": 0.037, "layers_by_cubic_or_hexagonal_stacking": "ccccccccccchhcccccccccc", "nearest_inequivalent_atoms": [{"element": "N", "height_ang": -4.45, "stacking": "cubic", "neighbours_ang": "4 B at 1.563", "bader_charge_e": -2.26}, {"element": "B", "height_ang": -3.93, "stacking": "cubic", "neighbours_ang": "4 N at 1.563", "bader_charge_e": 2.26}, {"element": "N", "height_ang": -2.36, "stacking": "cubic", "neighbours_ang": "4 B at 1.564", "bader_charge_e": -2.27}, {"element": "B", "height_ang": -1.84, "stacking": "hexagonal", "neighbours_ang": "3 N at 1.564, 1 N at 1.576", "bader_charge_e": 2.26}, {"element": "N", "height_ang": -0.26, "stacking": "hexagonal", "neighbours_ang": "3 B at 1.565, 1 B at 1.576", "bader_charge_e": -2.26}, {"element": "B", "height_ang": 0.27, "stacking": "hexagonal", "neighbours_ang": "3 N at 1.565, 1 N at 1.574", "bader_charge_e": 2.26}, {"element": "N", "height_ang": 1.84, "stacking": "hexagonal", "neighbours_ang": "3 B at 1.564, 1 B at 1.574", "bader_charge_e": -2.26}, {"element": "B", "height_ang": 2.36, "stacking": "cubic", "neighbours_ang": "4 N at 1.563", "bader_charge_e": 2.27}, {"element": "N", "height_ang": 3.93, "stacking": "cubic", "neighbours_ang": "4 B at 1.562", "bader_charge_e": -2.26}, {"element": "B", "height_ang": 4.45, "stacking": "cubic", "neighbours_ang": "4 N at 1.563", "bader_charge_e": 2.26}]}, "perfect_crystal_r2SCAN": {"space_group": "F-43m (216)", "unstrained_cell_to_which_the_indices_refer": {"a_ang": 3.61, "b_ang": 3.61, "c_ang": 3.61, "alpha": 90.0, "beta": 90.0, "gamma": 90.0}, "bulk_modulus_at_fixed_shape_and_sites_GPa": 391, "unstrained_gap_eV": 5.0, "atoms": [{"element": "N", "neighbours_ang": "4 B at 1.563", "bader_charge_e": -2.26}, {"element": "B", "neighbours_ang": "4 N at 1.563", "bader_charge_e": 2.26}]}, "structure_r2SCAN": {"space_group": "P3m1 (156)", "cell_ang": [[2.552, 0.0, 0.0], [1.276, 2.21, 0.0], [0.0, 0.0, 47.971]], "atoms_ang": ["B 0.000 0.000 -0.019", "N 0.000 0.000 1.544", "B 2.552 1.474 2.065", "N 2.552 1.474 3.628", "B 1.276 0.737 4.149", "N 1.276 0.737 5.712", "B 0.000 0.000 6.233", "N 0.000 0.000 7.797", "B 2.552 1.474 8.317", "N 2.552 1.474 9.881", "B 1.276 0.737 10.401", "N 1.276 0.737 11.965", "B 0.000 0.000 12.485", "N 0.000 0.000 14.049", "B 2.552 1.474 14.569", "N 2.552 1.474 16.134", "B 1.276 0.737 16.653", "N 1.276 0.737 18.219", "B 0.000 0.000 18.738", "N 0.000 0.000 20.303", "B 2.552 1.474 20.822", "N 2.552 1.474 22.387", "B 1.276 0.737 22.911", "N 1.276 0.737 24.488", "B 2.552 1.474 25.016", "N 2.552 1.474 26.590", "B 1.276 0.737 27.115", "N 1.276 0.737 28.676", "B 0.000 0.000 29.198", "N 0.000 0.000 30.760", "B 2.552 1.474 31.282", "N 2.552 1.474 32.843", "B 1.276 0.737 33.365", "N 1.276 0.737 34.927", "B 0.000 0.000 35.449", "N 0.000 0.000 37.011", "B 2.552 1.474 37.532", "N 2.552 1.474 39.095", "B 1.276 0.737 39.616", "N 1.276 0.737 41.179", "B 0.000 0.000 41.700", "N 0.000 0.000 43.263", "B 2.552 1.474 43.784", "N 2.552 1.474 45.347", "B 1.276 0.737 45.868", "N 1.276 0.737 47.431"]}, "run_times": ["r²SCAN relaxation of the perfect crystal, in the DFT code (2 atoms): 6 s on 8 vCPUs (AMD EPYC).", "r²SCAN relaxation of a fault, with single points of it and of the perfect crystal, in the DFT code (46 atoms): 978 s on 16 vCPUs (Intel Xeon).", "HSE06 single points on r²SCAN's structures, in the DFT code (46 atoms): 764 s on 16 vCPUs (AMD EPYC).", "PBEsol search for the perfect crystal's volume, in the DFT code (2 atoms): 4 s on 8 vCPUs (AMD EPYC).", "PBEsol single points on r²SCAN's structures, in the DFT code (46 atoms): 461 s on 16 vCPUs (AMD EPYC 9755).", "LDA search for the perfect crystal's volume, in the DFT code (2 atoms): 3 s on 8 vCPUs (AMD EPYC).", "LDA single points on r²SCAN's structures, in the DFT code (46 atoms): 1,016 s on 16 vCPUs (Intel Xeon)."]}